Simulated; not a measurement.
{"material": "Fm-3m NbN(100) on I4/mmm ZrH₂(112)", "family": "joints between two conductors", "design": {"substrate": "ZrH2", "film": "NbN", "fit": 1}, "method": "One abrupt interface between two stoichiometric slabs in vacuum, at 0 K, with the film strained to the substrate. Indices are on the axes of each space group's standard setting. Each crystal was relaxed beforehand in r²SCAN+rVV10 in VASP. The learned potential PET-MAD ranked its faces and endings, and with D3 chose the arrangement, and but for magnetic metals and some other magnets set the film's thinning and inner displacements and each slab's far face, which DFT holds as they are. r²SCAN+rVV10 in our DFT code (PAW, 480 eV, dipole correction) relaxed up to 6 Å on each side of the interface, and the same atoms of each slab alone, for up to three pairs of endings. The values are those of the pair with the highest work of separation less the cost of its two cuts, which is the potential's less what the bare slabs gain in DFT.", "check_against_measurements": {"summary": "The works were compared with published values for 30 pairs. The 6 pairs of solid elements, whose values rest on estimated surface energies, were 0.27 J/m² off (root mean square), but the 24 of a metal on a carbide, nitride or boride, mostly measured as liquid drops and then raised by 28% (the median by which the solid metals' calculated surface energies exceed their liquids' measured surface tensions), were 1.3 J/m² too high on average, and their differences hardly beat predicting none (1.15 against 1.26 J/m²). The work functions of 41 faces, nearly all of elements, were 0.31 eV off, and 0.11 eV too low on average. Works between other compounds, and the distance, are unchecked. About a fifth of the library was added after this comparison: most of its magnets, ordered alloys and semimetals, every crystal of over 24 atoms, and those with Pr, Nd or a noble gas.", "properties": {"work of separation": {"bar": "missed, with an error in a change of 1.18 J/m², against a bar of 0.45 and 1.44 for predicting no change", "least_change_taken_as_resolved": "1.45 J/m²"}, "contact potential": {"bar": "missed, with an error in a change of 0.41 eV, against a bar of 0.30 and 0.82 for predicting no change", "least_change_taken_as_resolved": "0.45 eV"}}}, "warnings": ["Nothing tests how far the two crystals would react in time, or whether this interface could be grown. Other faces, endings or oxygen contents can give very different values."], "substrate": {"formula": "ZrH2", "space_group": "I4/mmm", "lattice_lengths_A": [3.508, 3.508, 4.443], "face": "(112)", "cells_in_the_ending": 1, "outer_planes_before_relaxing": "ZrH₂, ZrH₂ at 1.7 Å", "on_the_relaxed_bare_face": "each element's outermost atom lies at a depth of 0.0 Å for H and 0.3 Å for Zr", "bare_work_function_eV": 3.17}, "film": {"formula": "NbN", "space_group": "Fm-3m", "lattice_lengths_A": [4.404, 4.404, 4.404], "face": "(100)", "cells_in_the_ending": 1, "outer_planes_before_relaxing": "NbN, NbN at 2.2 Å", "on_the_relaxed_bare_face": "each element's outermost atom lies at a depth of 0.0 Å for N and 0.3 Å for Nb", "note": "The lattice lengths are the unstrained crystal's, and the bare levels the strained film's.", "bare_work_function_eV": 3.12}, "fit": "10 cells of NbN(100) on 6 of ZrH₂(112), with [021] along [1-10], in 99.1 Å² and 246 atoms; the film is strained by +1.4% and +0.8% in the plane and −0.1% along its normal", "values": {"work_of_separation_J_per_m2": 2.14, "shortest_distance_across_A": 2.13, "contact_potential_eV": -0.06}, "standard_errors": {}, "definitions": {"work_of_separation_J_per_m2": "The energy to part the interface into two relaxed slabs, with the film still strained.", "shortest_distance_across_A": "The shortest distance between an atom of the substrate and one of the film.", "contact_potential_eV": "The film's work function less the substrate's, on the bare faces that join."}, "search": ["the learned potential PET-MAD, with D3's dispersion, relaxed 32 placings, and has a work of separation of 2.16 J/m² for this one", "ZrH₂ ends, before relaxing and in one cell of its face, in ZrH₂, ZrH₂ at 1.7 Å", "NbN ends, before relaxing and in one cell of its face, in NbN, NbN at 2.2 Å"], "other_endings": [], "bonding": "shortest distance across 2.13 Å (Nb–H, the film's atom first); contacts within 1.17 times their covalent radii and 0.7 Å of both atoms' shortest: Nb–H 6.1 per nm² at 2.13–2.25 Å, N–Zr 7.1 per nm² at 2.16–2.58 Å, Nb–Zr 2.0 per nm² at 2.80–2.82 Å", "structure": {"cell_A": [[0.0, 9.922, 0.0], [-9.99, 0.0, 0.0], [0.0, 0.0, 38.4]], "symbols": "Zr H H Zr H H Zr H H Zr H H Zr H H Zr H H Zr H H Zr H H Zr H H Zr H H Zr H H Zr H H Zr H H Zr H H Zr H H Zr H H Zr H H Zr H H Zr H H Zr H H Zr H H Zr H H Zr H H Zr H H Zr H H Zr H H Zr H H Zr H H Zr H H Zr H H Zr H H Zr H H Zr H H Zr H H Zr H H Zr H H Zr H H Zr H H Zr H H Zr H H Zr H H Zr H H Nb N Nb N Nb N Nb N Nb N Nb N Nb N Nb N Nb N Nb N Nb N Nb N Nb N Nb N Nb N Nb N Nb N Nb N Nb N Nb N Nb N Nb N Nb N Nb N Nb N Nb N Nb N Nb N Nb N Nb N Nb N Nb N Nb N Nb N Nb N Nb N Nb N Nb N Nb N Nb N Nb N Nb N Nb N Nb N Nb N Nb N Nb N Nb N Nb N Nb N Nb N Nb N Nb N Nb N Nb N Nb N Nb N Nb N Nb N Nb N", "substrate_atoms": 126, "positions_from_the_learned_potential_A": [[-5.79, 9.92, 7.93], [-4.14, 1.19, 7.53], [-4.14, 3.77, 7.53], [-4.21, 2.48, 9.23], [-5.87, 3.67, 9.37], [-5.87, 1.29, 9.37], [-5.98, 0.0, 10.99], [-4.32, 1.26, 10.96], [-4.32, 3.7, 10.96], [-4.45, 2.48, 12.62], [-6.11, 3.72, 12.62], [-6.11, 1.24, 12.62], [-6.15, 9.92, 14.27], [-4.49, 1.23, 14.27], [-4.55, 3.73, 14.27], [-4.57, 2.49, 15.95], [-6.29, 3.68, 15.95], [-6.21, 1.28, 15.92], [-5.86, 0.12, 17.56], [-4.33, 1.42, 17.65], [-4.85, 3.58, 17.59], [-5.79, 4.96, 7.93], [-4.14, 6.15, 7.53], [-4.14, 8.74, 7.53], [-4.21, 7.44, 9.23], [-5.87, 8.63, 9.37], [-5.87, 6.26, 9.37], [-5.98, 4.96, 10.99], [-4.32, 6.22, 10.96], [-4.32, 8.66, 10.96], [-4.45, 7.44, 12.62], [-6.11, 8.68, 12.62], [-6.11, 6.2, 12.62], [-6.22, 4.96, 14.28], [-4.55, 6.22, 14.32], [-4.49, 8.66, 14.33], [-4.56, 7.44, 16.05], [-6.15, 8.7, 15.97], [-6.24, 6.17, 16.0], [-6.63, 4.84, 17.61], [-4.89, 5.97, 17.8], [-4.21, 8.87, 17.74], [-2.46, 9.92, 7.93], [-0.81, 1.19, 7.53], [-0.81, 3.77, 7.53], [-0.88, 2.48, 9.23], [-2.54, 3.67, 9.37], [-2.54, 1.29, 9.37], [-2.65, 0.0, 10.99], [-0.99, 1.26, 10.96], [-0.99, 3.7, 10.96], [-1.12, 2.48, 12.62], [-2.78, 3.72, 12.62], [-2.78, 1.24, 12.62], [-2.83, 0.0, 14.28], [-1.16, 1.26, 14.32], [-1.22, 3.7, 14.31], [-1.18, 2.48, 16.03], [-2.89, 3.68, 15.9], [-2.84, 1.29, 15.94], [-2.5, 0.16, 17.61], [-0.75, 1.09, 17.83], [-1.44, 3.68, 17.79], [-2.46, 4.96, 7.93], [-0.81, 6.15, 7.53], [-0.81, 8.74, 7.53], [-0.88, 7.44, 9.23], [-2.54, 8.63, 9.37], [-2.54, 6.26, 9.37], [-2.65, 4.96, 10.99], [-0.99, 6.22, 10.96], [-0.99, 8.66, 10.96], [-1.12, 7.44, 12.62], [-2.78, 8.68, 12.62], [-2.78, 6.2, 12.62], [-2.89, 4.96, 14.27], [-1.22, 6.19, 14.27], [-1.16, 8.69, 14.28], [-1.29, 7.46, 15.95], [-2.87, 8.72, 16.0], [-2.96, 6.17, 15.97], [-3.27, 4.8, 17.57], [-1.75, 6.3, 17.71], [-0.98, 8.77, 17.42], [-9.12, 9.92, 7.93], [-7.47, 1.19, 7.53], [-7.47, 3.77, 7.53], [-7.54, 2.48, 9.23], [-9.2, 3.67, 9.37], [-9.2, 1.29, 9.37], [-9.31, 0.0, 10.99], [-7.65, 1.26, 10.96], [-7.65, 3.7, 10.96], [-7.78, 2.48, 12.62], [-9.44, 3.72, 12.62], [-9.44, 1.24, 12.62], [-9.48, 0.01, 14.28], [-7.82, 1.26, 14.32], [-7.88, 3.7, 14.32], [-7.94, 2.48, 16.03], [-9.59, 3.77, 16.02], [-9.51, 1.19, 16.02], [-9.13, 9.7, 17.6], [-7.66, 1.26, 17.8], [-8.38, 3.88, 17.81], [-9.12, 4.96, 7.93], [-7.47, 6.15, 7.53], [-7.47, 8.74, 7.53], [-7.54, 7.44, 9.23], [-9.2, 8.63, 9.37], [-9.2, 6.26, 9.37], [-9.31, 4.96, 10.99], [-7.65, 6.22, 10.96], [-7.65, 8.66, 10.96], [-7.78, 7.44, 12.62], [-9.44, 8.68, 12.62], [-9.44, 6.2, 12.62], [-9.55, 4.95, 14.27], [-7.88, 6.2, 14.28], [-7.81, 8.69, 14.28], [-7.85, 7.42, 15.96], [-9.49, 8.62, 15.89], [-9.62, 6.26, 15.88], [-0.01, 5.19, 17.59], [-8.18, 6.13, 17.43], [-7.36, 8.55, 17.77], [-8.47, 9.54, 30.6], [-0.48, 0.61, 30.87], [-0.48, 0.61, 28.68], [-8.47, 9.54, 28.51], [-8.48, 9.54, 26.35], [-0.49, 0.61, 26.35], [-0.73, 0.47, 24.22], [-8.71, 9.41, 24.16], [-8.45, 9.34, 21.95], [-0.43, 0.45, 22.07], [-0.66, 0.64, 19.95], [-8.68, 9.48, 19.77], [-5.47, 0.61, 30.6], [-7.47, 1.6, 30.87], [-7.48, 1.6, 28.68], [-5.48, 0.61, 28.51], [-5.48, 0.61, 26.35], [-7.48, 1.6, 26.35], [-7.44, 1.34, 24.22], [-5.46, 0.34, 24.15], [-5.62, 0.64, 21.92], [-7.67, 1.5, 22.04], [-7.5, 1.56, 19.88], [-5.62, 0.38, 19.74], [-2.48, 1.6, 30.6], [-4.47, 2.6, 30.87], [-4.48, 2.59, 28.68], [-2.48, 1.6, 28.51], [-2.48, 1.6, 26.35], [-4.48, 2.59, 26.35], [-4.7, 2.45, 24.18], [-2.72, 1.47, 24.14], [-2.42, 1.51, 21.91], [-4.39, 2.52, 21.93], [-4.66, 2.4, 19.79], [-2.66, 1.41, 19.69], [-7.47, 6.56, 30.6], [-9.47, 7.56, 30.87], [-9.47, 7.56, 28.68], [-7.48, 6.56, 28.51], [-7.48, 6.56, 26.35], [-9.48, 7.55, 26.35], [-9.43, 7.3, 24.19], [-7.44, 6.28, 24.2], [-7.62, 6.54, 22.01], [-9.67, 7.53, 22.01], [-9.41, 7.39, 19.92], [-7.46, 6.3, 19.82], [-4.47, 7.56, 30.6], [-6.47, 8.55, 30.87], [-6.48, 8.55, 28.68], [-4.48, 7.56, 28.51], [-4.48, 7.55, 26.35], [-6.48, 8.55, 26.35], [-6.72, 8.41, 24.19], [-4.73, 7.41, 24.22], [-4.4, 7.41, 22.07], [-6.4, 8.43, 22.01], [-6.8, 8.31, 19.88], [-4.6, 7.42, 19.9], [-1.48, 8.55, 30.6], [-3.47, 9.54, 30.87], [-3.48, 9.54, 28.68], [-1.48, 8.55, 28.51], [-1.49, 8.55, 26.35], [-3.48, 9.54, 26.35], [-3.46, 9.28, 24.2], [-1.44, 8.28, 24.2], [-1.67, 8.53, 22.02], [-3.64, 9.56, 22.05], [-3.71, 9.21, 19.97], [-1.6, 8.49, 19.85], [-6.47, 3.59, 30.6], [-8.47, 4.58, 30.87], [-8.47, 4.58, 28.68], [-6.48, 3.59, 28.51], [-6.48, 3.59, 26.35], [-8.48, 4.58, 26.35], [-8.7, 4.43, 24.21], [-6.69, 3.44, 24.13], [-6.44, 3.38, 21.88], [-8.4, 4.43, 22.06], [-8.5, 4.31, 19.94], [-6.48, 3.56, 19.65], [-3.48, 4.58, 30.6], [-5.47, 5.57, 30.87], [-5.48, 5.57, 28.68], [-3.48, 4.58, 28.51], [-3.48, 4.58, 26.35], [-5.48, 5.57, 26.35], [-5.44, 5.28, 24.24], [-3.44, 4.31, 24.16], [-3.58, 4.59, 21.95], [-5.64, 5.49, 22.09], [-5.28, 5.53, 19.97], [-3.43, 4.42, 19.74], [-0.48, 5.57, 30.6], [-2.47, 6.56, 30.87], [-2.48, 6.56, 28.68], [-0.48, 5.57, 28.51], [-0.49, 5.57, 26.35], [-2.48, 6.56, 26.35], [-2.71, 6.43, 24.18], [-0.72, 5.44, 24.17], [-0.38, 5.44, 21.98], [-2.37, 6.43, 21.99], [-2.51, 6.56, 19.89], [-0.46, 5.42, 19.78], [-9.47, 2.59, 30.6], [-1.47, 3.59, 30.87], [-1.48, 3.59, 28.68], [-9.47, 2.6, 28.51], [-9.48, 2.59, 26.35], [-1.49, 3.59, 26.35], [-1.45, 3.32, 24.19], [-9.44, 2.31, 24.21], [-9.64, 2.57, 22.04], [-1.62, 3.6, 22.0], [-1.48, 3.33, 19.88], [-9.5, 2.44, 19.86]], "relaxed_positions_A": [[-5.79, 9.92, 7.93], [-4.14, 1.19, 7.53], [-4.14, 3.77, 7.53], [-4.21, 2.48, 9.23], [-5.87, 3.67, 9.37], [-5.87, 1.29, 9.37], [-5.98, 0.0, 10.99], [-4.32, 1.26, 10.96], [-4.32, 3.7, 10.96], [-4.45, 2.48, 12.62], [-6.11, 3.72, 12.62], [-6.11, 1.24, 12.62], [-6.22, 9.92, 14.26], [-4.54, 1.24, 14.26], [-4.59, 3.72, 14.26], [-4.64, 2.47, 15.96], [-6.37, 3.66, 15.91], [-6.31, 1.29, 15.9], [-5.96, 0.18, 17.59], [-4.37, 1.37, 17.6], [-4.91, 3.5, 17.69], [-5.79, 4.96, 7.93], [-4.14, 6.15, 7.53], [-4.14, 8.74, 7.53], [-4.21, 7.44, 9.23], [-5.87, 8.63, 9.37], [-5.87, 6.26, 9.37], [-5.98, 4.96, 10.99], [-4.32, 6.22, 10.96], [-4.32, 8.66, 10.96], [-4.45, 7.44, 12.62], [-6.11, 8.68, 12.62], [-6.11, 6.2, 12.62], [-6.28, 4.96, 14.28], [-4.6, 6.24, 14.33], [-4.55, 8.65, 14.34], [-4.68, 7.44, 16.07], [-6.26, 8.71, 15.99], [-6.35, 6.14, 16.04], [-6.77, 4.69, 17.63], [-5.07, 6.05, 17.81], [-4.37, 8.85, 17.8], [-2.46, 9.92, 7.93], [-0.81, 1.19, 7.53], [-0.81, 3.77, 7.53], [-0.88, 2.48, 9.23], [-2.54, 3.67, 9.37], [-2.54, 1.29, 9.37], [-2.65, 0.0, 10.99], [-0.99, 1.26, 10.96], [-0.99, 3.7, 10.96], [-1.12, 2.48, 12.62], [-2.78, 3.72, 12.62], [-2.78, 1.24, 12.62], [-2.88, -0.01, 14.28], [-1.22, 1.25, 14.31], [-1.27, 3.7, 14.3], [-1.29, 2.48, 16.03], [-2.99, 3.69, 15.94], [-2.92, 1.26, 15.95], [-2.61, 0.12, 17.67], [-0.89, 1.21, 17.79], [-1.6, 3.67, 17.79], [-2.46, 4.96, 7.93], [-0.81, 6.15, 7.53], [-0.81, 8.74, 7.53], [-0.88, 7.44, 9.23], [-2.54, 8.63, 9.37], [-2.54, 6.26, 9.37], [-2.65, 4.96, 10.99], [-0.99, 6.22, 10.96], [-0.99, 8.66, 10.96], [-1.12, 7.44, 12.62], [-2.78, 8.68, 12.62], [-2.78, 6.2, 12.62], [-2.95, 4.97, 14.27], [-1.27, 6.22, 14.29], [-1.21, 8.67, 14.31], [-1.36, 7.46, 16.04], [-2.97, 8.71, 16.03], [-3.06, 6.19, 15.99], [-3.43, 4.86, 17.6], [-1.85, 6.3, 17.76], [-1.06, 8.79, 17.46], [-9.12, 9.92, 7.93], [-7.47, 1.19, 7.53], [-7.47, 3.77, 7.53], [-7.54, 2.48, 9.23], [-9.2, 3.67, 9.37], [-9.2, 1.29, 9.37], [-9.31, 0.0, 10.99], [-7.65, 1.26, 10.96], [-7.65, 3.7, 10.96], [-7.78, 2.48, 12.62], [-9.44, 3.72, 12.62], [-9.44, 1.24, 12.62], [-9.54, 0.0, 14.26], [-7.87, 1.25, 14.29], [-7.93, 3.71, 14.29], [-8.06, 2.48, 16.0], [-9.71, 3.77, 16.0], [-9.61, 1.19, 16.0], [-9.25, 9.78, 17.65], [-7.79, 1.33, 17.78], [-8.53, 3.72, 17.81], [-9.12, 4.96, 7.93], [-7.47, 6.15, 7.53], [-7.47, 8.74, 7.53], [-7.54, 7.44, 9.23], [-9.2, 8.63, 9.37], [-9.2, 6.26, 9.37], [-9.31, 4.96, 10.99], [-7.65, 6.22, 10.96], [-7.65, 8.66, 10.96], [-7.78, 7.44, 12.62], [-9.44, 8.68, 12.62], [-9.44, 6.2, 12.62], [-9.62, 4.96, 14.27], [-7.93, 6.21, 14.3], [-7.87, 8.67, 14.3], [-7.95, 7.42, 16.03], [-9.58, 8.65, 15.92], [-9.7, 6.23, 15.92], [-0.12, 5.12, 17.62], [-8.25, 6.06, 17.46], [-7.51, 8.61, 17.78], [-8.71, 9.52, 30.63], [-0.71, 0.59, 30.9], [-0.72, 0.59, 28.71], [-8.71, 9.52, 28.54], [-8.72, 9.52, 26.38], [-0.72, 0.59, 26.38], [-0.59, 0.61, 24.24], [-8.62, 9.44, 24.13], [-8.91, 9.42, 21.91], [-0.78, 0.67, 22.07], [-0.81, 0.76, 19.96], [-8.83, 9.56, 19.78], [-5.71, 0.59, 30.63], [-7.71, 1.58, 30.9], [-7.71, 1.58, 28.71], [-5.72, 0.59, 28.54], [-5.72, 0.59, 26.38], [-7.72, 1.58, 26.38], [-7.93, 1.53, 24.22], [-5.86, 0.63, 24.11], [-5.7, 0.6, 21.88], [-7.73, 1.42, 22.01], [-7.75, 1.72, 19.89], [-5.85, 0.6, 19.71], [-2.71, 1.58, 30.63], [-4.71, 2.58, 30.9], [-4.72, 2.57, 28.71], [-2.72, 1.58, 28.54], [-2.72, 1.58, 26.38], [-4.72, 2.57, 26.38], [-4.7, 2.39, 24.24], [-2.63, 1.62, 24.15], [-2.76, 1.69, 21.9], [-4.79, 2.6, 21.95], [-4.63, 2.58, 19.76], [-2.82, 1.42, 19.65], [-7.71, 6.54, 30.63], [-9.7, 7.54, 30.9], [-9.71, 7.54, 28.71], [-7.71, 6.54, 28.54], [-7.72, 6.54, 26.38], [-9.72, 7.53, 26.38], [-9.79, 7.68, 24.23], [-7.75, 6.73, 24.2], [-7.53, 6.54, 22.0], [-9.62, 7.39, 22.01], [-9.9, 7.54, 19.87], [-7.75, 6.45, 19.84], [-4.71, 7.54, 30.63], [-6.71, 8.53, 30.9], [-6.71, 8.53, 28.71], [-4.72, 7.54, 28.54], [-4.72, 7.53, 26.38], [-6.72, 8.53, 26.38], [-6.54, 8.56, 24.19], [-4.65, 7.43, 24.26], [-4.85, 7.53, 22.12], [-6.83, 8.63, 21.98], [-6.76, 8.35, 19.84], [-4.65, 7.5, 19.94], [-1.71, 8.53, 30.63], [-3.71, 9.52, 30.9], [-3.72, 9.52, 28.71], [-1.72, 8.53, 28.54], [-1.72, 8.53, 26.38], [-3.72, 9.52, 26.38], [-3.83, 9.6, 24.24], [-1.81, 8.55, 24.18], [-1.61, 8.53, 21.96], [-3.66, 9.53, 22.08], [-4.02, 9.38, 20.0], [-1.86, 8.72, 19.76], [-6.71, 3.57, 30.63], [-8.71, 4.56, 30.9], [-8.71, 4.56, 28.71], [-6.71, 3.57, 28.54], [-6.72, 3.57, 26.38], [-8.72, 4.56, 26.38], [-8.5, 4.68, 24.25], [-6.71, 3.4, 24.14], [-6.82, 3.47, 21.88], [-8.75, 4.65, 22.11], [-8.58, 4.39, 20.01], [-6.58, 3.65, 19.66], [-3.71, 4.56, 30.63], [-5.71, 5.55, 30.9], [-5.71, 5.55, 28.71], [-3.72, 4.56, 28.54], [-3.72, 4.56, 26.38], [-5.72, 5.55, 26.38], [-5.92, 5.45, 24.24], [-3.89, 4.49, 24.15], [-3.65, 4.49, 21.92], [-5.65, 5.39, 22.06], [-5.61, 5.75, 19.97], [-3.65, 4.66, 19.75], [-0.72, 5.55, 30.63], [-2.71, 6.54, 30.9], [-2.72, 6.54, 28.71], [-0.72, 5.55, 28.54], [-0.72, 5.55, 26.38], [-2.72, 6.54, 26.38], [-2.66, 6.35, 24.23], [-0.58, 5.61, 24.15], [-0.79, 5.58, 21.92], [-2.79, 6.59, 22.02], [-2.42, 6.65, 19.85], [-0.58, 5.41, 19.76], [-9.71, 2.57, 30.63], [-1.71, 3.57, 30.9], [-1.72, 3.57, 28.71], [-9.71, 2.58, 28.54], [-9.72, 2.57, 26.38], [-1.72, 3.57, 26.38], [-1.81, 3.78, 24.26], [-9.77, 2.74, 24.25], [-9.6, 2.58, 22.09], [-1.62, 3.58, 22.06], [-1.77, 3.44, 19.9], [-9.74, 2.61, 19.89]], "largest_force_eV_per_A": 0.125}, "run_times": ["structure search with the learned potential PET-MAD and D3 (246 atoms): 429 s on 16 vCPUs (Intel Xeon).", "r²SCAN+rVV10 relaxation of a slab in our DFT code, 6 runs (120 to 246 atoms): 115 to 2,377 s each on 16 vCPUs (Intel Xeon).", "r²SCAN+rVV10 single point of a slab in our DFT code (246 atoms): 276 s on 60 vCPUs (AMD EPYC).", "r²SCAN+rVV10 single point of a slab in our DFT code, 2 runs (120 to 126 atoms): 125 to 166 s each on 16 vCPUs (Intel Xeon)."]}